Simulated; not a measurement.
{"molecule": "Se(OH)(OtBu)", "what": "The cross section and rate for the ionisation of (tert-butoxo)(hydroxo)selenium by electrons, with its polarisability, in the gas", "formula": "C4H10O2Se", "ligands": {"OH": "hydroxo", "OtBu": "tert-butoxo"}, "about": "Each species is calculated as one molecule in vacuum, in its lowest form found. Molecules are chosen to fill series, and some have never been made.", "series": ["The ions of M(OH)(OtBu), in the gas", "The ions of Se(OtBu)X, in the gas", "The ions of Se(OH)X, in the gas"], "method": {"structure": "The lowest form found of the neutral, a singlet, from starts that the learned potential OrbMol-v2 proposed. It was relaxed in ωB97X-D3(BJ), in PySCF.", "cross_section": "The binary-encounter-Bethe (BEB) model of Kim and Rudd (Phys. Rev. A 50, 3954), a formula with no fitted constant, on the binding and kinetic energies of Hartree–Fock orbitals from PySCF 2.15.1. Those are in def2-TZVP. The level with the largest share (95%) of the orbital that ωB97X-D3(BJ)'s ion lacks is moved to ωB97M-V's vertical ionisation energy, as is any that lies above that, and the others keep Hartree–Fock's energies, which are often too deep. The rates depend strongly on those levels, so they're rougher than the peak. It's the total over all the ions that a collision gives, but leaves out excitation followed by autoionisation. Orbitals of like energies are listed together. Atoms beyond Ne have that basis uncontracted, and SBKJC core potentials, after Huo and Kim (Chem. Phys. Lett. 319, 576). Ionisation from those cores is left out.", "on_G₀W₀'s_levels": "The same sum, on ωB97X-D3(BJ)'s orbitals in that basis, with their binding energies from PySCF's G₀W₀ (density-fitted, by analytic continuation), and with no level moved. Each estimates a band of the photoelectron spectrum, without spin–orbit coupling, though beyond about 20 eV a real band often breaks up into satellites. Levels that DFT puts deeper than 40 eV only keep DFT's energies, and are marked so. A level's make-up is Löwdin's, in the free atoms' orbitals.", "dipole_and_polarisability": "ωB97M-V without its VV10 term, in PySCF, with all electrons in x2c-TZVPPall and diffuse functions. The polarisability is the electronic part alone, from the dipole in small static fields."}, "checks_against_measurements": ["On 13 measured peak cross sections of main-group molecules (etchants, CO2 and halides of Si, Ga, Ge and Sn), BEB on Hartree–Fock's levels is off by a mean of 1.54 Å² (20.6%), and it misses the limits that were set beforehand (20% in values, 50% in their differences, and 85% of those with the right sign). Its mean signed error is -9.8%, and its largest is 3.71 Å². Its differences between related molecules are 38% off, and 10 of the 11 that are clearly not zero have the right sign. On those 13, BEB on G₀W₀'s levels is off by 22.7%, and misses the limits too. On 7 more (alcohols, oxides of nitrogen and C2H2), which are too few to judge, the two are off by 12.5% and 20.6%, or 16.1% and 19.5% with a rough value for SiMe4.", "The rates, and the cross sections away from the peak, aren't checked.", "On 240 measured photoelectron bands up to 20 eV, of 50 small closed-shell molecules with no metal (matched in order), G₀W₀ is off by a mean of 0.24 eV (1.6%) and at most 1.0 eV, which passes the limit of 3% that was set beforehand. On 58 measured first bands of closed shells, many with heavy atoms, G₀W₀ is off by a mean of 0.15 eV (1.3%) and at most 0.5 eV, which passes the limit of 3% that was set beforehand. Radicals' aren't checked.", "On 16 measured polarisabilities (of hydrides, halides, three metallocenes and OsO4), ωB97M-V is off by a mean of 0.31 Å³ (3.6%), which passes the limit of 6% that was set beforehand, as do its trends. It had no case like this one, so this counts as unchecked."], "vertical_ionisation_energy_eV": {"ωB97M-V": 8.56, "PBE0-D3(BJ)": 8.43, "r²SCAN-D4": 8.31, "B2GP-PLYP-D3(BJ)": 8.48, "CCSD(T)": 8.59}, "Hartree–Fock_orbitals_[binding_eV,kinetic_eV,electrons]": [[9.1, 25.4, 2, "moved to the ionisation energy"], [11.9, 48.5, 2], [12.2, 47.0, 2], [13.5, 38.2, 2], [13.8, 43.5, 2], [14.0, 29.3, 2], [14.1, 39.6, 2], [14.6, 36.7, 4], [15.6, 36.0, 4], [17.0, 38.8, 2], [17.2, 34.2, 4], [18.5, 44.4, 2], [20.5, 41.7, 2], [24.3, 31.2, 2], [25.6, 34.6, 4], [29.2, 38.8, 2], [36.4, 71.0, 2], [37.4, 63.2, 2], [305.7, 435.9, 8], [560.0, 794.5, 4]], "BEB_cross_section_Å²": {"10 eV": 0.324, "12 eV": 0.764, "15 eV": 1.97, "20 eV": 5.42, "30 eV": 10.9, "50 eV": 15.8, "70 eV": 17.0, "100 eV": 16.8, "200 eV": 13.5, "500 eV": 8.05, "1000 eV": 4.9}, "its_peak": {"eV": 78, "Å²": 17.1}, "BEB_rate_coefficient_for_Maxwellian_electrons_m³_per_s": {"kT = 2 eV": {"value": 4.5e-16, "with_the_methods'_highest_and_lowest_ionisation_energies": [4.4e-16, 5.1e-16]}, "kT = 3 eV": {"value": 3.2e-15, "with_the_methods'_highest_and_lowest_ionisation_energies": [3.2e-15, 3.5e-15]}, "kT = 5 eV": {"value": 2e-14, "with_the_methods'_highest_and_lowest_ionisation_energies": [2e-14, 2.1e-14]}, "kT = 10 eV": {"value": 1.1e-13, "with_the_methods'_highest_and_lowest_ionisation_energies": [1.1e-13, 1.1e-13]}}, "on_G₀W₀'s_levels": {"G₀W₀_levels_[binding_eV,kinetic_eV,electrons,make-up]": [[8.6, 28.1, 2, "81% Se 4p"], [10.6, 57.1, 2, "63% O 2p, 25% C 2p"], [11.1, 52.0, 2, "52% O 2p, 28% C 2p"], [12.4, 45.8, 2, "42% O 2p, 37% C 2p"], [12.6, 38.6, 2, "52% C 2p, 24% H 1s"], [12.9, 40.4, 2, "37% C 2p, 31% O 2p"], [13.3, 29.5, 2, "57% C 2p, 41% H 1s"], [13.6, 37.1, 4, "37% C 2p, 26% O 2p"], [14.3, 37.2, 2, "35% C 2p, 33% O 2p"], [14.5, 33.5, 2, "44% C 2p, 24% H 1s"], [15.6, 32.0, 2, "48% C 2p"], [15.7, 35.2, 4, "46% C 2p, 22% O 2p"], [16.9, 41.7, 2, "37% O 2p, 27% C 2p"], [18.5, 43.3, 2, "28% O 2p"], [21.8, 34.1, 2, "36% Se 4s"], [22.6, 35.1, 4, "40% C 2s, 27% H 1s"], [25.3, 39.3, 2, "53% C 2s"], [30.9, 71.0, 2, "70% O 2s"], [31.7, 61.4, 2, "62% O 2s"], [279.8, 435.5, 8, "99% C 1s", "DFT's"], [523.5, 793.9, 4, "100% O 1s", "DFT's"]], "BEB_cross_section_Å²": {"10 eV": 0.28, "12 eV": 0.862, "15 eV": 2.65, "20 eV": 6.86, "30 eV": 13.0, "50 eV": 18.2, "70 eV": 19.4, "100 eV": 19.0, "200 eV": 15.2, "500 eV": 8.94, "1000 eV": 5.42}, "its_peak": {"eV": 76, "Å²": 19.4}, "BEB_rate_coefficient_for_Maxwellian_electrons_m³_per_s": {"kT = 2 eV": 5.2e-16, "kT = 3 eV": 3.9e-15, "kT = 5 eV": 2.5e-14, "kT = 10 eV": 1.3e-13}, "agreement": "Its first level, at 8.64 eV, is 1% above ωB97M-V's vertical ionisation energy. Its peak is 14% above that on Hartree–Fock's levels, and its rate at kT = 3 eV is 22% above theirs."}, "in_ωB97M-V": {"dipole_moment_D": 0.69, "mean_polarisability_Å³": 13.0}, "atoms_in_ωB97X-D3(BJ)_Å": "Se 0.000 0.000 0.000; O -0.426 -1.638 -0.573; H -1.222 -1.911 -0.098; C -0.319 0.238 -3.178; C -0.674 1.433 -2.296; C -1.906 2.160 -2.831; C 0.507 2.392 -2.156; O -1.098 0.985 -0.971; H 0.554 -0.302 -2.782; H -1.163 -0.466 -3.232; H -0.078 0.582 -4.195; H -2.759 1.469 -2.895; H -1.706 2.566 -3.835; H -2.180 2.991 -2.164; H 0.241 3.233 -1.496; H 0.791 2.797 -3.139; H 1.383 1.875 -1.736", "run_times": ["ωB97X-D3(BJ) relaxations of a neutral species, with its vibrations, and its single points in four functionals and with spin–orbit coupling, and its ions at that structure, its Hartree–Fock orbitals and its dipole in small fields, in PySCF (17 atoms): 653 s on 8 vCPUs (Intel Xeon).", "ωB97X-D3(BJ) single points of a neutral and its cation, with the neutral's Hartree–Fock orbitals and G0W0 levels, in PySCF (17 atoms): 143 s on 8 vCPUs (AMD EPYC)."]}